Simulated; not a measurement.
{"formula": "SrMgIr2Ga2", "space_group": "P-3m1", "property": "plasma frequency and Fermi velocity", "method": {"name": "r²SCAN", "program": "The DFT code and BoltzTraP2 26.3.1", "known_error": "In our tests on 28 metals, its plasma frequencies missed the measured ones by 13% in the median and were mostly too high, most of all in the magnets Fe and FeSn, at 1.7 and 2.6 times the measured."}, "notes": ["BoltzTraP2 interpolated the bands from 558 irreducible k-points. The sums over the Fermi surface are at 300 K, without spin–orbit coupling. The plasma frequency is Drude's, unscreened. All electrons are taken to have one mean free path λ, which isn't calculated. Correlations that make electrons heavier are left out."], "values": {"plasma_frequency_eV": 4.12, "rms_fermi_velocity_1e5_m_per_s": 6.14, "resistivity_times_mean_free_path_1e-16_ohm_m2": 18.5, "lowest_plasma_frequency_eV": 1.9, "highest_plasma_frequency_eV": 4.87, "resistivity_times_mean_free_path_along_best_axis_1e-16_ohm_m2": 13.7, "resistivity_times_mean_free_path_along_worst_axis_1e-16_ohm_m2": 63.8}, "structure": {"cell": {"a": 4.309, "c": 7.313}, "sites": [["Sr", "1a", 0, 0, 0], ["Mg", "1b", 0, 0, 0.5], ["Ir", "2d", "1/3", "2/3", 0.3468], ["Ga", "2d", "1/3", "2/3", 0.7008]], "relaxed_in": "r²SCAN", "starting_structure": "a calculated one from the Alexandria database"}, "ground_state": {"method": "r²SCAN", "program": "dft", "energy_above_hull_meV_per_atom": 23, "magnetic_order": "none"}, "notes_on_the_results": {"notes": ["The plasma frequency is 4.87 eV in the ab plane and 1.90 along c, with a root mean square of 4.12. On their own k-mesh, these sums have 0.34 states per eV and atom at the Fermi level.", "The resistivity times λ is 13.7 × 10⁻¹⁶ Ω m² in the ab plane and 63.8 along c, with a harmonic mean of 18.5."]}, "run_times": {"this_property": ["r²SCAN single point with band energies, 2 runs (6 atoms, 450 k-points): 13 s (bands at 94 k-points) and 21 s (bands at 211 k-points) on 4 vCPUs (AMD EPYC).", "r²SCAN single point with band energies, 3 runs (6 atoms, 450 k-points): from 11 s (bands at 320 k-points) to 15 s (bands at 558 k-points) on 16 vCPUs (AMD EPYC), summing to 39 s.", "BoltzTraP2, band interpolation and Boltzmann transport, 3 runs (6 atoms, 3 bands): from 5 s (94 irreducible k-points) to 6 s (558 irreducible k-points) on 4 vCPUs (AMD EPYC), summing to 17 s.", "Together these used 14 vCPU-minutes."]}}